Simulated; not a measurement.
{"film": "amorphous In–Zn oxide (In:Zn = 1:5)", "atoms_in_a_cell": {"In": 12, "Zn": 60, "O": 78}, "method": "Plane-wave PAW calculations in our DFT code, on periodic amorphous cells of about 72 metal atoms, which a learned potential quenched and r²SCAN relaxed. The other methods are single points there, and the nuclei are at rest. DD-PBE0 has 1/ε∞ of exact exchange, and HISS is a double range-separated hybrid. DD-RSH-CAM has Thomas and Fermi's range here, counting the d shells, which isn't fitted to ε(q) as the published method's is. In the gaps that share is 0.253 and that range 1.29 Å⁻¹, while for ε∞ DD-PBE0's share is 1.11 over r²SCAN's ε∞ of the cell. The structures are from the one k-point (¼, ¼, ¼), and the levels and masses from a 2×2×2 mesh that includes Γ. Permittivities are by perturbation theory, with the field on a shifted 2×2×2 mesh. The middle of the smooth cutoff is at 540 eV, or 510 in the hybrids and 570 in TASK, and the ageing's trials were at 330.", "film's_making": "The film is modelled by 6 cubic, periodic and stoichiometric cells of 150 atoms, with no surface and no hydrogen of their own. A learned potential cooled each from a melt, at 30 K/ps from 1,900 to 700 K, at no pressure. Most compositions were cooled more slowly, but those like this one then tend to crystallise. 2 more of this film's cells were dropped for beginning to crystallise. r²SCAN relaxed the cells to zero pressure, though a cube keeps a shear stress of about 1 GPa, and aged them: it put a vacancy (neutral, and +2) or a proton at each O, or a hydride beside each metal atom, relaxed, undid that and relaxed again, and kept any form that was over 0.04 eV lower with no O–O or metal–metal bond. A wider search can still find lower ones. A sputtered or ALD film isn't made so, and its structure may differ.", "definitions": "The gap is from the highest filled level to the lowest empty one. The former is a localised tail state, so it isn't a Tauc gap. An edge's zero is the electrostatic potential within 0.5 Å of the O nuclei, less the free atom's, as a mean. It depends on the PAW datasets, so only changes between films in one method mean anything. Those aren't band offsets, since the zero moves with O's neighbours, as a core level does. The mass is the mean of three at the conduction band's minimum, with no carriers. The ions' part is harmonic and at fixed strain, and one soft mode can raise it greatly, so a film's is its cells' median. A metal atom is bonded to each O within 2.65 Å for In, 2.4 for Ga and 2.5 for Zn. The number of atoms that a state is spread over is the inverse of the sum of their shares' squares. Bragg strength is the mean of the three largest |⟨exp(ik·r)⟩|², and crystal-like atoms are counted by Steinhardt's q₆, each for the more ordered of the cations and the anions. A cell that passed 0.35 or 25% was dropped.", "known_errors": "In one cell of InGaZnO₄, Γ alone gave gaps within 0.05 eV (1.1%) of this mesh's in r²SCAN, TASK, HSE06, PBE0, DD-RSH-CAM and G₀W₀, and finer meshes raised r²SCAN's ε∞ by 0.4%. G₀W₀'s gap there, at Γ, was 21% wider from HSE06 than from r²SCAN. Before any ageing, eight cells of InGaZnO₄ that were three times as large had mean gaps at Γ 11 ± 4% narrower in r²SCAN and 7 ± 2% in HSE06 than eight of this size (with standard errors). So the gap isn't converged in size, probably since a larger cell holds a deeper tail state. In r²SCAN those cells were 1.3 ± 0.8% denser, and their mean bonds 0.1 to 0.2% longer. For ten cells drawn at random across the films, r²SCAN in VASP (at 600 eV, with its own PAW datasets) gave gaps at Γ 1.2 to 2.7% narrower than our DFT code's, and pressures of 0.8 to 1.1 GPa, which our DFT code's stiffnesses turn into 0.8 to 1.2% more volume. With harder datasets, at 750 eV and Γ alone, one of them had −0.6 GPa.", "lab_check": "Against measured films, r²SCAN's densities of InGaZnO₄, In₂O₃ and Ga₂O₃ were 2.3% off and the peaks of six bond lengths 0.9% (root mean squares), within our bars of 5 and 2%. Ten measured gaps, of eight compositions from In:Ga:Zn 1:0:1 to Ga₂O₃, were compared with the nearest of ours. On average HSE06's were 21% too narrow, which misses our bar of 15%, r²SCAN's 56%, TASK's 25% and those of G₀W₀ on r²SCAN 6%, while HISS's were 8% too wide, DD-PBE0's 9% and DD-RSH-CAM's 34%. A measured gap is an extrapolated onset, which leaves out the tail states that set these. HSE06's changes with composition were off by 18% of the measured changes (0.14 eV), within our bar of 50%. With no bar set, for InGaZnO₄ and Ga₂O₃ the root of DD-PBE0's ε∞ was 3 to 5% under the refractive index at 620 to 980 nm, and that ε∞ with the ions' part was 1 and 10% over the static permittivity. The masses and edges weren't checked.", "cell": 4, "structure_in_r²SCAN": {"cube's_side_Å": 12.2896, "positions_Å": ["In 3.177 2.768 4.856", "In 12.101 11.711 12.227", "In 7.721 7.809 5.973", "In 7.780 2.467 7.216", "In 1.951 2.250 8.380", "In 0.138 2.475 11.044", "In 9.243 4.009 3.669", "In 0.965 5.265 6.572", "In 9.253 6.920 8.858", "In 6.115 4.721 5.480", "In 6.778 11.071 6.208", "In 9.153 9.995 10.908", "Zn 9.306 0.812 4.812", "Zn 3.115 9.338 3.497", "Zn 9.554 5.087 0.005", "Zn 1.681 7.684 5.093", "Zn 0.165 11.655 8.970", "Zn 10.933 7.346 5.167", "Zn 11.199 1.584 1.972", "Zn 7.162 7.013 11.388", "Zn 8.171 0.802 2.186", "Zn 6.483 1.532 4.494", "Zn 9.846 5.053 6.482", "Zn 1.434 7.334 2.022", "Zn 7.144 12.109 9.492", "Zn 0.542 9.474 6.646", "Zn 4.744 10.999 8.909", "Zn 12.118 2.341 4.530", "Zn 2.169 9.070 11.792", "Zn 6.191 5.804 8.603", "Zn 10.011 0.629 9.251", "Zn 9.848 11.055 1.763", "Zn 8.798 1.349 11.815", "Zn 5.763 0.148 0.107", "Zn 9.074 9.817 4.069", "Zn 2.841 11.649 1.277", "Zn 11.098 2.732 7.460", "Zn 12.027 9.801 3.455", "Zn 4.186 0.025 4.072", "Zn 5.685 8.104 4.088", "Zn 10.155 6.747 2.475", "Zn 11.242 8.787 0.568", "Zn 2.355 9.529 8.722", "Zn 2.815 12.267 10.814", "Zn 3.498 2.435 11.862", "Zn 6.711 8.972 8.864", "Zn 7.637 8.896 1.407", "Zn 4.232 8.691 6.652", "Zn 1.373 11.995 4.275", "Zn 3.413 6.035 3.921", "Zn 6.840 3.282 0.227", "Zn 3.650 4.549 7.661", "Zn 8.726 3.999 9.744", "Zn 2.400 5.024 0.976", "Zn 12.153 6.162 12.190", "Zn 4.710 5.071 11.622", "Zn 0.163 4.821 3.405", "Zn 1.844 6.298 10.011", "Zn 5.024 1.408 7.355", "Zn 5.779 9.879 11.711", "Zn 2.759 11.771 6.970", "Zn 11.721 12.200 6.395", "Zn 9.415 10.197 7.694", "Zn 6.934 5.875 2.228", "Zn 11.821 8.604 9.802", "Zn 4.294 7.842 10.203", "Zn 5.729 2.926 9.521", "Zn 11.620 4.925 9.578", "Zn 1.526 2.145 2.117", "Zn 4.626 7.746 1.243", "Zn 6.169 10.553 2.842", "Zn 4.666 3.443 2.373", "O 2.145 1.883 10.520", "O 5.991 9.039 5.872", "O 11.285 9.982 11.190", "O 7.112 1.374 0.692", "O 7.097 4.071 8.639", "O 8.728 5.181 1.989", "O 4.034 2.724 8.438", "O 1.031 0.510 7.565", "O 11.428 4.298 11.480", "O 1.555 5.776 4.617", "O 2.387 8.179 10.042", "O 5.530 6.362 10.390", "O 12.148 6.709 10.168", "O 0.391 9.792 8.556", "O 9.492 2.321 8.493", "O 2.566 9.782 6.730", "O 8.172 2.129 3.599", "O 8.625 5.992 10.710", "O 1.322 8.658 3.423", "O 2.806 0.644 5.333", "O 10.001 5.030 8.512", "O 7.487 10.643 8.229", "O 5.080 5.622 7.032", "O 9.543 6.976 6.508", "O 10.461 6.912 0.625", "O 4.430 4.442 4.178", "O 0.337 0.836 3.179", "O 8.784 12.093 10.565", "O 6.778 6.435 4.364", "O 3.866 0.524 0.160", "O 6.014 11.786 4.292", "O 9.934 0.582 0.935", "O 0.659 5.542 1.659", "O 0.108 3.177 8.952", "O 0.093 10.772 5.210", "O 5.864 2.658 6.035", "O 10.504 8.529 3.643", "O 2.848 11.428 9.120", "O 10.628 11.653 7.915", "O 2.847 11.257 3.095", "O 4.791 9.097 2.684", "O 7.451 9.053 3.333", "O 0.390 1.477 0.586", "O 2.984 3.176 1.306", "O 10.877 1.510 5.749", "O 11.015 3.153 3.044", "O 11.712 0.528 10.400", "O 1.815 11.013 12.048", "O 1.429 3.198 3.781", "O 8.593 3.284 11.576", "O 4.758 8.993 8.617", "O 9.839 8.870 9.156", "O 0.200 7.558 6.316", "O 8.654 9.774 5.957", "O 8.302 4.106 5.683", "O 4.881 11.804 7.106", "O 2.124 5.620 8.236", "O 6.540 10.797 0.981", "O 2.261 3.466 6.594", "O 9.067 11.713 3.412", "O 5.216 3.194 11.306", "O 7.339 7.319 8.056", "O 11.557 4.154 6.214", "O 2.809 5.317 11.404", "O 5.792 4.561 1.271", "O 3.315 6.541 2.016", "O 6.579 7.335 0.952", "O 4.673 1.857 3.509", "O 7.284 8.941 10.774", "O 10.688 5.711 4.017", "O 0.801 8.036 0.350", "O 5.623 11.497 10.576", "O 11.716 10.502 1.669", "O 4.188 8.818 11.970", "O 9.237 9.583 0.680", "O 7.835 0.665 6.054", "O 6.574 1.408 8.654", "O 3.659 7.794 4.922"], "greatest_shear_stress_from_being_held_cubic_GPa": 1.0}, "network_in_r²SCAN": {"percent_of_atoms_by_their_number_of_bonds": {"In": {"5": 83, "6": 17}, "Zn": {"3": 2, "4": 83, "5": 15}, "O": {"3": 5, "4": 92, "5": 3}}, "bonds'_quartiles_Å": {"In–O": [2.126, 2.16, 2.206], "Zn–O": [1.945, 1.983, 2.031]}, "percent_of_linked_polyhedra_that_share": {"a corner": 84, "an edge": 16, "a face": 0}, "radius_of_a_cell's_widest_void_to_the_nuclei_Å": 2.3, "Bragg_strength": 0.21, "percent_of_crystal-like_atoms": 5, "mean_Bader_charges_e": {"In": 1.91, "Zn": 1.28, "O": -1.28}}, "edge_states_in_HSE06": {"highest_filled": {"atoms_that_it_is_spread_over": 8, "percent_on": {"In": 1, "Zn": 16, "O": 83}}, "lowest_empty": {"atoms_that_it_is_spread_over": 133, "percent_on": {"In": 15, "Zn": 41, "O": 45}}}, "warnings_on_these_values": ["G₀W₀ on r²SCAN: gw_unconverged_gap"], "values": {"gap, in eV": {"r²SCAN": 0.86, "TASK": 1.73, "HSE06": 1.97, "HISS": 2.86, "DD-PBE0": 2.69, "DD-RSH-CAM": 3.53, "G₀W₀ on r²SCAN": 2.26}, "valence edge against a reference at the O atoms, in eV": {"r²SCAN": -9.96, "TASK": -10.46, "HSE06": -10.81, "HISS": -11.84, "DD-PBE0": -11.25, "DD-RSH-CAM": -12.14}, "conduction edge against a reference at the O atoms, in eV": {"r²SCAN": -9.1, "TASK": -8.73, "HSE06": -8.84, "HISS": -8.98, "DD-PBE0": -8.55, "DD-RSH-CAM": -8.61}, "electron's effective mass, in m₀": {"r²SCAN": 0.194, "TASK": 0.26, "HSE06": 0.239}, "optical permittivity ε∞": {"r²SCAN": 4.53, "DD-PBE0": 3.93}, "ions' part of the static permittivity": {"r²SCAN": 7.7}, "density, in g/cm³": {"r²SCAN": 5.86}, "mean In–O bond, in Å": {"r²SCAN": 2.171}, "mean Zn–O bond, in Å": {"r²SCAN": 2.001}, "mean number of bonds of In": {"r²SCAN": 5.17}, "mean number of bonds of Zn": {"r²SCAN": 4.13}, "mean number of bonds of O": {"r²SCAN": 3.97}}, "ageing_in_r²SCAN": {"trials": 308, "of_which_lowered_the_cell": 1, "lower_forms_taken": 1, "each_cell's_fall_in_energy_eV": [0.23], "like_trials_afterwards_at_random_sites": 24, "falls_of_over_0.04_eV_in_those": []}, "note_on_the_runs": "A run of the ageing, or of its test, holds dozens to hundreds of relaxations, of which only the longest gives the steps and atoms below. A figure in a warning there is one run's.", "run_times": ["anneals by molecular dynamics, and relaxations with a learned potential, and not DFT, 3 runs (150 atoms): 100 to 1,081 s each on one shared H100.", "r²SCAN relaxation of the atoms and the volume, in our DFT code, 2 runs (150 atoms): 10 to 12 s each on one H200.", "r²SCAN relaxations that age the cell, in our DFT code (151 atoms): 713 s on one H200.", "permittivities by perturbation theory, in r²SCAN and then DD-PBE0, in our DFT code (150 atoms): 120 s on one H200.", "single points in r²SCAN, TASK, HSE06, HISS, DD-PBE0, DD-RSH-CAM, with the search for lower states, in our DFT code (150 atoms): 145 s on one H200.", "G₀W₀ on r²SCAN, in our DFT code (150 atoms): 43 s on one H200.", "effective masses by perturbation theory, in r²SCAN, TASK and HSE06, in our DFT code (150 atoms): 20 s on one H200.", "r²SCAN relaxations that test the cell's ageing, in our DFT code (149 atoms): 87 s on one H200."]}